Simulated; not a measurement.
{"formula": "CsLiHgS2", "space_group": "Cmme", "property": "point defect", "of": {"defect": "N on S's site"}, "method": {"name": "HSE06 supercell at one k-point, with the atoms held where r²SCAN+rVV10 left them after a search in PBEsol, and corrected for its size", "program": "VASP 6.6.1, with our DFT code for the band gap and the permittivities, and pydefect 0.10.1 for the correction"}, "notes": ["Charges from +3 to −1 were calculated, in a supercell of 50 atoms whose images lie 9.9 Å apart. There, at one mean-value k-point, away from Γ, VASP relaxed 16 defect structures with PBEsol, and then, with r²SCAN+rVV10, the best at each charge that the defect held. A relaxation stops, often at its first step in the second functional, once it is predicted to gain under 4 meV more in the first or 8 meV in the second, and that gain is counted. One that runs out of steps may have up to 50 meV left. The size correction (after Kumagai and Oba) uses a static permittivity of 7.2 to 9.1 by axis.", "Only the nearest neighbours are listed, so longer bonds may be left out.", "The remaining notes are on the crystal's structure and ground state.", "The gap in r²SCAN+rVV10 is typically 20 to 30% too narrow, by our tests.", "With spin–orbit coupling a gap in r²SCAN+rVV10 is usually too narrow, so it needn't be nearer the real one than the gap without."], "caution": "Some of these results are doubtful; see the notes after them.", "values": {"host_band_gap_eV": 3.49, "stable_charges": [2, 1, 0, -1], "transition_levels": [{"charges": "+2/+1", "above_valence_band_eV": 0.25, "below_conduction_band_eV": 3.24}, {"charges": "+1/0", "above_valence_band_eV": 1.88, "below_conduction_band_eV": 1.61}, {"charges": "0/-1", "above_valence_band_eV": 2.14, "below_conduction_band_eV": 1.36}]}, "structure": {"cell": {"a": 6.146, "b": 14.265, "c": 6.137}, "sites": [["Cs", "4g", 0, 0.25, 0.26], ["Li", "4a", 0.25, 0, 0], ["Hg", "4d", 0, 0, 0.5], ["S", "8m", 0, 0.1057, 0.7886]], "relaxed_in": "r²SCAN+rVV10", "starting_structure": "a guess, made by putting other elements into another crystal's structure, and relaxing or resizing it with learned potentials"}, "ground_state": {"method": "r²SCAN+rVV10", "program": "our DFT code", "energy_above_hull_meV_per_atom": 0, "magnetic_order": "none"}, "notes_on_the_results": {"notes": ["VASP then ran HSE06 on four of the defect's structures and on the perfect cell, with the atoms held. Those are the states that were stable in r²SCAN or might become so, and the hybrid hasn't tested any other charge. The valence-band top is the perfect cell's highest level, moved by r²SCAN's step from its k-point to the true top, and the gap of 3.5 eV is HSE06's by our DFT code. These values leave out spin–orbit coupling, which narrows the ground state's gap by 0.20 eV.", "As the Fermi level rises through the gap, the defect's charge goes from +2 to +1, then 0, then −1. (+2/+1) lies 0.25 eV above the valence-band top and 3.24 eV below the conduction-band bottom. (+1/0) lies 1.88 eV above the valence-band top and 1.61 eV below the conduction-band bottom. (0/−1) lies 2.14 eV above the valence-band top and 1.36 eV below the conduction-band bottom.", "Counting from the valence-band top, the study from r²SCAN+rVV10's energies, in the same gap, has (+2/+1) at 0.23 eV; (+1/0) at 1.58 eV; (0/−1) at 2.05 eV.", "At a charge of −1, it has 1 Hg at 2.01 Å and 2 Li at 2.03 Å, where S had 1 Hg at 2.33 Å and 2 Li at 2.51 Å, and lies 0.3 Å off the site. At a charge of 0, with one unpaired electron and 89% of the atoms' spin on one N, it has 2 Li at 2.04 Å and 1 Hg at 2.05 Å, where S had 1 Hg at 2.33 Å and 2 Li at 2.51 Å, and lies 0.6 Å off the site. At a charge of +1, it has 1 S at 1.76 Å, 2 Li at 1.96 Å and 1 Hg at 2.11 Å, where S had 1 Hg at 2.33 Å and 2 Li at 2.51 Å, and lies 1.6 Å off the site, and one Hg atom has moved 0.8 Å off its site. At a charge of +2, with one unpaired electron and 91% of the atoms' spin on one N and one S, it has 1 S at 1.64 Å, 2 Li at 2.03 Å and 1 Hg at 2.15 Å, where S had 1 Hg at 2.33 Å and 2 Li at 2.51 Å, and lies 1.8 Å off the site, and one Hg atom has moved 0.9 Å off its site.", "That near the valence-band top, and at so high a charge, (+2/+1) may not lie in the gap at all, given the error of the correction for the cell's size.", "In the study in r²SCAN, the last hole at a charge of +2 is bound hardly more deeply, if at all, than one that traps itself in the perfect crystal, which gains 0.19 eV with its self-interaction avoided. So it may belong or pass to the host, and that charge may not be stable. HSE06 often makes so wide a gap too narrow, by a few tenths of an eV or, in the widest, by over 2 eV, so levels may lie further from one edge or both than is given, and one just inside the true gap may be missed.", "The remaining notes are on the crystal's structure and ground state.", "Learned potentials relaxed some other structures of this formula and put them higher, and DFT didn't calculate them, so one may still be lower."], "on_the_method": {"known_error": "Only two deep acceptors' levels were checked, which were 0.06 and 0.13 eV deeper than measured."}}, "run_times": {"this_property": ["Our DFT code, r²SCAN single point, 2 runs (10 atoms): 8 s (36 k-points) and 15 s (144 k-points) on 4 vCPUs (Intel Xeon).", "Our DFT code, r²SCAN single point with band energies, 4 runs (10 atoms): from 5 s (90 k-points, bands at 4 k-points) to 22 s (36 k-points, bands at 64 k-points) on 4 vCPUs, summing to 54 s.", "Our DFT code, HSE06 single point with band energies (10 atoms, 36 k-points, bands at 4 k-points): 46 s on 16 vCPUs (AMD EPYC).", "Our DFT code, r²SCAN DFPT Γ-point phonons, permittivity and Born charges with their ground state (10 atoms, 36 k-points, further k-points of its own for the field's response): 15 s on 16 vCPUs (AMD EPYC).", "pydefect, finite-size charge corrections, 20 runs: 1 to 3 s each on 4 vCPUs (AMD EPYC), summing to 40 s.", "Its runs, timed or not, include those on the perfect crystal, and the semilocal search for the defect's structures."]}}